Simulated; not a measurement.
{"formula": "Ti2Ni2Pt2ZnAl", "space_group": "P-4m2", "property": "relaxed structure and formation energy", "method": {"name": "r²SCAN", "program": "dft", "known_error": "On alloys and other crystals with few anions or none in our tests, it missed measured formation enthalpies by 0.05 eV per atom and volumes by 1.5% on average. Its competing phases and elements may have used any of our builds. Put on one zero, their energies agreed within 0.13 meV per atom in nine of ten, but about one magnetic run in fifty ended in another state."}, "notes": ["A learned potential took the relaxation's first steps, and DFT finished it. No distortion of lower symmetry was looked for, except any that an order of spins or orbitals brings, so the crystal may be unstable against one.", "The values with spin–orbit coupling rest on a further run, with no atom moved. All the others leave it out.", "The hull is built from a list of measured and predicted phases of these elements, in the same method. Most of those were relaxed by a learned potential and then loosely by DFT, which in a few left the potential's cell as it was.", "In our tests the cohesive energies of 22 transition metals missed by 0.4 eV per atom on average, and a compound carries its elements' errors in proportion.", "The states at the Fermi level are averaged over about 0.1 eV.", "A label such as Ti1 counts that element's sites, in the structure's order.", "Our list of phases has no other structure of this formula, so none was compared."], "values": {"formation_energy_eV_per_atom": -0.741, "energy_above_hull_meV_per_atom": 30, "cohesive_energy_eV_per_atom": 5.13, "band_gap_eV": 0.0, "states_at_fermi_level_per_eV_per_atom": 0.7, "unenhanced_sommerfeld_coefficient_mJ_per_K2_per_mol_of_atoms": 1.64, "density_g_per_cm3": 10.46, "volume_Å3_per_atom": 13.8, "magnetic_order": "none", "formation_energy_with_spin_orbit_eV_per_atom": -0.736, "band_gap_with_spin_orbit_eV": 0.0, "states_at_fermi_level_with_spin_orbit_per_eV_per_atom": 0.7, "dimensions_of_bonding": 3, "is_polar": false, "nearest_neighbours_Å": {"Pt–Al": 2.59, "Ti–Pt": 2.59, "Ni–Zn": 2.61, "Ti–Ni": 2.61}, "neighbours": {"Ti1": "4 Ni at 2.61 Å, 4 Pt at 2.64 Å, 2 Al at 3.02 Å and 4 Zn at 3.03 Å", "Ti2": "4 Pt at 2.59 Å, 4 Ni at 2.63 Å, 2 Zn at 3.02 Å and 4 Al at 3.03 Å", "Ni": "4 Ti (2 at 2.61 and 2 at 2.63 Å), 2 Zn at 2.61 Å, 2 Al at 2.63 Å and 6 Pt (1 at 2.99, 4 at 3.03 and 1 at 3.04 Å)", "Pt": "4 Ti (2 at 2.59 and 2 at 2.64 Å), 2 Al at 2.59 Å, 2 Zn at 2.64 Å and 6 Ni (1 at 2.99, 4 at 3.03 and 1 at 3.04 Å)", "Zn": "4 Ni at 2.61 Å, 4 Pt at 2.64 Å and 6 Ti (2 at 3.02 and 4 at 3.03 Å)", "Al": "4 Pt at 2.59 Å, 4 Ni at 2.63 Å and 6 Ti (2 at 3.02 and 4 at 3.03 Å)"}, "lowest_mixture_of_other_formulas": [{"formula": "Ni2TiAl", "space_group": "Fm-3m", "share_of_atoms": 0.5, "formation_energy_eV_per_atom": -0.636, "structure_is_from": "the Materials Project"}, {"formula": "TiPt2Zn", "space_group": "I4/mmm", "share_of_atoms": 0.5, "formation_energy_eV_per_atom": -0.906, "structure_is_from": "our own calculations"}], "energy_above_that_mixture_meV_per_atom": 30}, "structure": {"cell": {"a": 4.278, "c": 6.033}, "sites": [["Ti", "1a", 0, 0, 0], ["Ti", "1c", 0.5, 0.5, 0.5], ["Ni", "2g", 0, 0.5, 0.2472], ["Pt", "2g", 0, 0.5, 0.7428], ["Zn", "1b", 0.5, 0.5, 0], ["Al", "1d", 0, 0, 0.5]], "relaxed_in": "r²SCAN", "before_relaxation": {"source": "a calculated one from the Open Quantum Materials Database", "space_group": "P-4m2", "cell": {"a": 4.306, "c": 6.075}, "sites": [["Ti", "1a", 0, 0, 0], ["Ti", "1c", 0.5, 0.5, 0.5], ["Ni", "2g", 0, 0.5, 0.2509], ["Pt", "2g", 0, 0.5, 0.7422], ["Zn", "1b", 0.5, 0.5, 0], ["Al", "1d", 0, 0, 0.5]]}}, "notes_on_the_results": {"notes": ["The formation energy is relative to ω-Ti (lower in r²SCAN than its usual form), ferromagnetic fcc Ni, fcc Pt, hcp Zn and fcc Al.", "No lower state came from starting with parallel or opposed spins. The first, coarse run had moments, which died in the relaxation."]}, "run_times": {"relaxation_and_ground_state": ["The learned potential PET-OMat, first guess at the structure, which DFT may not use (8 atoms): 12 s on 4 vCPUs (AMD EPYC).", "r²SCAN single point, 11 runs: from 10 s (8 atoms, 256 k-points, light settings) to 51 s (16 atoms, 128 k-points, spin-polarised, light settings) on 4 vCPUs (AMD EPYC), summing to 4.7 min.", "r²SCAN relaxation, 2 runs (8 atoms, 360 k-points, spin-polarised, 5 steps): 12 to 14 s each on 16 vCPUs (AMD EPYC).", "r²SCAN single point with band energies (8 atoms, 392 k-points, bands at 193 k-points): 29 s on 4 vCPUs (AMD EPYC).", "r²SCAN single point with density of states (8 atoms, 245 k-points, 1,960-point k-mesh for the density of states): 16 s on 4 vCPUs (AMD EPYC).", "r²SCAN+SOC single point with density of states (8 atoms, 245 k-points, 1,960-point k-mesh for the density of states): 26 s on 16 vCPUs (AMD EPYC).", "Together these used 37 vCPU-minutes."]}}